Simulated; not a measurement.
{"material": "amorphous Al₆₅Si₃₅ oxynitride with 20% N", "family": "silicate glasses and oxynitrides", "design": {"base": "Si", "second": "Al", "second_percent": 65, "third": null, "third_percent": 0, "fourth": null, "fourth_percent": 0, "nitrogen": 20}, "nominal_atomic_percent": {"Al": 25.77, "N": 12.07, "O": 48.29, "Si": 13.87}, "method": "One cell of this glass, which learned potentials quenched from the melt and DFT then relaxed. One cell's values scatter about the glass's. Springs kept the hot anions from pairing. So fast a quench leaves more disorder than a real glass has, and the composition may really crystallise or unmix. VASP then calculated the cells in r²SCAN+rVV10 at one k-point, without spin. A learned potential proposes how the ions follow a strain or a field, and directions in which it slides are pinned. That can leave one cell's modulus a fifth too high. The moduli are Voigt's averages, an upper bound. Neighbours are counted within 1.32 times the cation's usual distance to its three nearest anions, and their means are over the cations. The mean bond length averages each kind of bond's median. The formation energy is from the elements' crystals and molecules, with no correction. The electrons' responses are plain r²SCAN's. The spectrum is of independent electrons on a finer mesh, with the empty bands raised by HSE06's shift. Tauc's line is fitted where α is 30,000 to 200,000 per cm, and no gap is given where it ends well below the cells' lowest transitions. The index is at 633 nm, from ε∞ in a finite field, with that spectrum's dispersion.", "check_against_measurements": {"summary": "Against measurements on dense films and bulk glasses of oxides and oxynitrides, this method's mean error, and its root-mean-square error in a change, were: density 1% low and 5% (45 cases); Young's modulus 18% low and 21% (29 cases); index 1% high and 3% (34 cases); dielectric constant κ 3% low and 37% (76 cases); Tauc gap 13% low and 23% (31 cases, and 1 with no value). Over amorphous materials of all sorts, they were 1% high and 2% for 50 bond lengths, and 1% high and 13% for 53 coordination numbers. No formation energy or thermal conductivity was compared.", "properties": {"density": {"bar": "met", "least_change_taken_as_resolved": "12%"}, "Young's modulus": {"bar": "missed, with an error in a change of 21% (23% among films), against a bar of 11% and 64% for predicting no change", "least_change_taken_as_resolved": "26%"}, "refractive index": {"bar": "missed, with an error in a change of 4.1% among films, against a bar of 3.5% and 19% for predicting no change", "least_change_taken_as_resolved": "7%"}, "dielectric constant κ": {"bar": "missed, with an error in a change of 37% (45% among films), against a bar of 15% and 90% for predicting no change", "least_change_taken_as_resolved": "45%"}, "Tauc gap": {"bar": "missed, with an error in a change of 23%, against a bar of 9% and 39% for predicting no change", "least_change_taken_as_resolved": "26%"}, "mean bond length": {"bar": "missed, with an error in a change of 2.7% among films, against a bar of 2% and 22% for predicting no change", "least_change_taken_as_resolved": "4%"}, "mean coordination number": {"bar": "missed, with an error in a change of 13% (15% among films), against a bar of 10% and 69% for predicting no change", "least_change_taken_as_resolved": "17%"}}}, "atoms_in_the_cell": {"Al": 26, "N": 12, "O": 49, "Si": 14}, "density_g_per_cm3": 2.985, "youngs_modulus_gpa": 145.407, "mean_coordination": 4.375, "mean_bond_length_angstrom": 1.786, "formation_energy_ev_per_atom": -2.684, "bulk_modulus_gpa": 106.442, "shear_modulus_gpa": 57.142, "failures": [], "structure_from_the_learned_potential": {"cubic_cell_side_angstrom": 10.457, "positions_angstrom": {"Al": [[5.498, 1.855, 0.398], [4.836, 6.088, 8.969], [7.237, 4.364, 9.713], [1.818, 9.552, 7.245], [7.147, 2.207, 4.705], [10.025, 3.515, 9.853], [2.758, 7.698, 9.396], [2.304, 4.503, 8.54], [1.088, 10.303, 2.968], [7.647, 7.276, 8.672], [8.265, 0.673, 9.88], [6.87, 8.457, 6.466], [0.225, 0.4, 0.389], [1.304, 5.066, 3.338], [0.616, 3.829, 6.704], [1.729, 7.902, 1.78], [8.977, 6.258, 6.177], [8.719, 4.525, 4.316], [9.785, 0.688, 5.89], [9.719, 8.014, 0.401], [4.678, 6.023, 3.38], [3.34, 10.212, 0.778], [7.089, 6.729, 3.703], [4.309, 0.422, 3.273], [10.325, 2.161, 3.348], [9.959, 8.54, 8.001]], "N": [[7.511, 4.04, 5.889], [7.72, 1.45, 6.359], [2.282, 8.216, 6.088], [5.19, 4.786, 7.594], [6.589, 6.159, 9.829], [0.832, 0.982, 4.549], [5.844, 3.241, 9.797], [7.243, 6.587, 6.963], [5.89, 6.82, 2.271], [2.89, 5.791, 9.76], [3.269, 2.96, 8.76], [8.508, 6.918, 1.363]], "O": [[1.346, 8.502, 8.64], [0.053, 1.097, 2.018], [1.329, 6.114, 4.67], [0.612, 3.9, 8.477], [4.255, 0.788, 10.053], [5.879, 9.847, 6.719], [9.311, 7.315, 9.231], [9.656, 1.774, 10.061], [1.866, 0.694, 10.181], [3.856, 9.809, 4.545], [6.966, 8.428, 4.673], [5.855, 3.181, 4.139], [3.56, 1.996, 4.149], [8.922, 10.222, 4.609], [9.376, 9.756, 10.121], [1.306, 3.279, 3.579], [2.706, 0.329, 2.302], [7.042, 0.676, 8.745], [10.048, 4.909, 2.778], [8.784, 2.699, 3.943], [2.117, 6.028, 2.06], [9.912, 4.773, 5.803], [1.708, 8.657, 3.437], [8.148, 8.772, 7.671], [3.839, 4.494, 3.12], [8.377, 3.645, 8.472], [6.969, 0.788, 0.751], [0.764, 6.971, 0.445], [7.619, 4.868, 2.855], [5.828, 5.868, 4.843], [7.643, 9.428, 2.441], [0.876, 4.208, 0.485], [6.419, 0.628, 3.999], [6.687, 8.583, 0.226], [10.338, 7.231, 6.711], [0.065, 10.028, 7.077], [4.788, 2.1, 2.02], [2.026, 3.019, 6.078], [5.309, 1.982, 7.318], [8.666, 4.325, 0.416], [8.599, 6.392, 4.503], [0.465, 9.205, 1.447], [4.992, 9.945, 1.814], [3.684, 7.233, 3.954], [2.792, 0.42, 7.739], [4.308, 7.687, 8.598], [2.942, 8.503, 0.566], [9.902, 2.418, 6.654], [1.878, 5.482, 7.079]], "Si": [[8.342, 2.965, 6.95], [1.421, 6.748, 6.138], [8.781, 5.297, 1.794], [6.309, 5.219, 6.324], [6.428, 0.781, 7.279], [4.928, 3.221, 8.324], [2.016, 2.218, 4.721], [1.686, 5.584, 0.507], [2.956, 1.318, 9.045], [6.526, 9.761, 1.333], [7.498, 9.844, 4.004], [4.545, 3.083, 3.302], [6.81, 7.025, 0.906], [2.968, 8.486, 4.569]]}}, "structure_relaxed_by_dft": {"cubic_cell_side_angstrom": 10.443, "positions_angstrom": {"Al": [[5.493, 1.858, 0.398], [4.831, 6.087, 8.945], [7.236, 4.357, 9.698], [1.811, 9.539, 7.241], [7.131, 2.207, 4.698], [10.013, 3.505, 9.84], [2.757, 7.696, 9.388], [2.304, 4.495, 8.536], [1.084, 10.287, 2.964], [7.637, 7.266, 8.65], [8.254, 0.673, 9.863], [6.855, 8.433, 6.439], [0.223, 0.396, 0.387], [1.318, 5.058, 3.334], [0.62, 3.83, 6.698], [1.728, 7.888, 1.785], [8.96, 6.258, 6.166], [8.711, 4.52, 4.312], [9.767, 0.687, 5.884], [9.706, 8.004, 0.406], [4.655, 6.015, 3.368], [3.341, 10.2, 0.782], [7.076, 6.705, 3.673], [4.304, 0.422, 3.274], [10.304, 2.159, 3.336], [9.946, 8.53, 7.999]], "N": [[7.491, 4.03, 5.88], [7.724, 1.442, 6.345], [2.275, 8.202, 6.09], [5.16, 4.786, 7.573], [6.579, 6.149, 9.803], [0.829, 0.977, 4.542], [5.838, 3.244, 9.781], [7.219, 6.576, 6.942], [5.865, 6.795, 2.25], [2.897, 5.784, 9.751], [3.267, 2.954, 8.758], [8.485, 6.916, 1.371]], "O": [[1.339, 8.486, 8.636], [0.049, 1.09, 2.014], [1.335, 6.098, 4.669], [0.616, 3.887, 8.471], [4.257, 0.785, 10.041], [5.872, 9.828, 6.692], [9.295, 7.307, 9.223], [9.647, 1.768, 10.042], [1.868, 0.684, 10.173], [3.834, 9.817, 4.556], [6.943, 8.403, 4.645], [5.838, 3.177, 4.137], [3.552, 1.992, 4.139], [8.906, 10.196, 4.613], [9.36, 9.739, 10.105], [1.3, 3.275, 3.578], [2.701, 0.329, 2.302], [7.031, 0.657, 8.73], [10.043, 4.913, 2.777], [8.765, 2.694, 3.936], [2.13, 6.029, 2.062], [9.889, 4.764, 5.803], [1.703, 8.643, 3.439], [8.142, 8.75, 7.637], [3.811, 4.487, 3.118], [8.378, 3.643, 8.461], [6.965, 0.798, 0.748], [0.758, 6.952, 0.452], [7.613, 4.863, 2.853], [5.815, 5.848, 4.818], [7.64, 9.423, 2.429], [0.885, 4.193, 0.488], [6.4, 0.625, 3.992], [6.675, 8.576, 0.217], [10.321, 7.221, 6.711], [0.063, 10.018, 7.077], [4.782, 2.098, 2.014], [2.033, 3.026, 6.068], [5.317, 1.987, 7.304], [8.667, 4.324, 0.417], [8.582, 6.383, 4.494], [0.463, 9.19, 1.444], [4.985, 9.935, 1.812], [3.698, 7.236, 3.973], [2.794, 0.413, 7.733], [4.307, 7.69, 8.592], [2.937, 8.491, 0.571], [9.9, 2.413, 6.641], [1.865, 5.469, 7.081]], "Si": [[8.338, 2.961, 6.936], [1.418, 6.738, 6.135], [8.777, 5.297, 1.793], [6.286, 5.208, 6.304], [6.427, 0.774, 7.26], [4.922, 3.22, 8.312], [2.01, 2.211, 4.719], [1.693, 5.574, 0.509], [2.955, 1.316, 9.037], [6.519, 9.754, 1.324], [7.484, 9.824, 3.994], [4.531, 3.08, 3.295], [6.792, 7.015, 0.894], [2.961, 8.482, 4.578]]}}, "run_times": ["melt and quench on the learned potential PET-MAD-S 1.6, 6 runs (101 to 103 atoms): 6,941 to 7,217 s each on 4 vCPUs (AMD EPYC).", "r²SCAN+rVV10 relaxation in VASP, 6 runs (101 to 103 atoms): 163 to 253 s each on 16 vCPUs (AMD EPYC, Intel Xeon).", "r²SCAN response to a field in VASP, 4 runs (101 to 103 atoms): 486 to 743 s each on 16 vCPUs (AMD EPYC, Intel Xeon).", "r²SCAN+rVV10 force constants in VASP, 4 runs (101 to 103 atoms): 448 to 539 s each on 16 vCPUs (AMD EPYC, Intel Xeon).", "r²SCAN+rVV10 elastic constants in VASP, 6 runs (101 to 103 atoms): 481 to 776 s each on 16 vCPUs (AMD EPYC, Intel Xeon).", "HSE06 levels in VASP, 4 runs (101 to 103 atoms): 79 to 143 s each on 16 vCPUs (AMD EPYC, Intel Xeon).", "r²SCAN optical spectrum in VASP, 4 runs (101 to 103 atoms): 279 to 535 s each on 16 vCPUs (AMD EPYC, Intel Xeon)."]}